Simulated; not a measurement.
{"formula": "CsCuZrSe3", "space_group": "Cmcm", "property": "infrared spectrum", "method": {"name": "r²SCAN+rVV10, from the harmonic vibrations at Γ and the Born charges, with the response to a field in r²SCAN", "program": "dft", "known_error": "In our tests of r²SCAN on 200 measured infrared and Raman lines of 41 crystals, half of the frequencies were within 1.6% and nine in ten within 7%, soft ones worst, but no intensity was compared with a measurement."}, "notes": ["By symmetry, the optical modes are 5Ag + 4B1g + B2g + 5B3g, seen in Raman spectra alone; 6B1u + 6B2u + 4B3u, seen in infrared spectra alone; and 2Au, seen in neither.", "Only a few kinds of bond are examined in naming a mode's motion, so it may also stretch others.", "The lines are at their harmonic, transverse frequencies. Stability away from Γ wasn't calculated. Intensities are areas, averaged over directions and for a mole of the formula as it's written. A relative one has the largest as 100, and is null where symmetry forbids the line. Brackets give the direction of the field that is absorbed. Only the main shares of the kinetic energy are given.", "The remaining notes are on the crystal's structure and ground state.", "r²SCAN+rVV10 puts Cu's and Ag's filled d levels too high, so such a compound's gap is typically 0.6 to 1.1 eV too narrow, and can close."], "values": {"infrared_active_lines": 16, "strongest_line_cm-1": 99, "its_intensity_km_per_mol": 1032, "total_intensity_km_per_mol": 2527, "highest_polar_longitudinal_frequency_cm-1": 248, "lines": [{"frequency_cm-1": 33, "symmetry": "B1u (∥ c)", "relative_intensity": 36, "raman_active": false, "kinetic_energy": "Zr 68%"}, {"frequency_cm-1": 49, "symmetry": "B1g", "relative_intensity": null, "raman_active": true, "kinetic_energy": "Cs 80%"}, {"frequency_cm-1": 51, "symmetry": "B3u (∥ a)", "relative_intensity": 13, "raman_active": false, "kinetic_energy": "Zr 40%, Cu 39%, Se 18%"}, {"frequency_cm-1": 51, "symmetry": "Au", "relative_intensity": null, "raman_active": false, "kinetic_energy": "Zr 65%, Se 35%"}, {"frequency_cm-1": 55, "symmetry": "B1u (∥ c)", "relative_intensity": 14, "raman_active": false, "kinetic_energy": "Se 38%, Cs 35%, Cu 18%"}, {"frequency_cm-1": 61, "symmetry": "B3u (∥ a)", "relative_intensity": 0, "raman_active": false, "kinetic_energy": "Cs 69%, Cu 16%"}, {"frequency_cm-1": 62, "symmetry": "Ag", "relative_intensity": null, "raman_active": true, "kinetic_energy": "Cs 57%, Se 24%, Cu 19%"}, {"frequency_cm-1": 63, "symmetry": "B3g", "relative_intensity": null, "raman_active": true, "kinetic_energy": "Cs 98%"}, {"frequency_cm-1": 67, "symmetry": "B1g", "relative_intensity": null, "raman_active": true, "kinetic_energy": "Cu 56%, Se 25%, Cs 19%"}, {"frequency_cm-1": 78, "symmetry": "Ag", "relative_intensity": null, "raman_active": true, "kinetic_energy": "Cs 41%, Se 33%, Cu 26%"}, {"frequency_cm-1": 83, "symmetry": "B1u (∥ c)", "relative_intensity": 3, "raman_active": false, "kinetic_energy": "Se 49%, Cs 26%, Zr 24%"}, {"frequency_cm-1": 85, "symmetry": "B2u (∥ b)", "relative_intensity": 5, "raman_active": false, "kinetic_energy": "Cs 71%, Se 16%"}, {"frequency_cm-1": 88, "symmetry": "B3g", "relative_intensity": null, "raman_active": true, "kinetic_energy": "Cu 49%, Se 49%"}, {"frequency_cm-1": 97, "symmetry": "Au", "relative_intensity": null, "raman_active": false, "kinetic_energy": "Se 65%, Zr 35%"}, {"frequency_cm-1": 99, "symmetry": "B2u (∥ b)", "relative_intensity": 0, "raman_active": false, "kinetic_energy": "Se 54%, Cu 25%, Zr 18%"}, {"frequency_cm-1": 99, "symmetry": "B3u (∥ a)", "relative_intensity": 100, "raman_active": false, "kinetic_energy": "Se 60%, Zr 35%"}, {"frequency_cm-1": 137, "symmetry": "B2g", "relative_intensity": null, "raman_active": true, "kinetic_energy": "Se 100%"}, {"frequency_cm-1": 138, "symmetry": "B1g", "relative_intensity": null, "raman_active": true, "kinetic_energy": "Se 98%"}, {"frequency_cm-1": 154, "symmetry": "B1u (∥ c)", "relative_intensity": 59, "raman_active": false, "kinetic_energy": "Se 62%, Cu 23%"}, {"frequency_cm-1": 155, "symmetry": "B2u (∥ b)", "relative_intensity": 0, "raman_active": false, "kinetic_energy": "Zr 52%, Cu 28%, Se 20%"}, {"frequency_cm-1": 161, "symmetry": "B3g", "relative_intensity": null, "raman_active": true, "kinetic_energy": "Se 91%"}, {"frequency_cm-1": 170, "symmetry": "Ag", "relative_intensity": null, "raman_active": true, "kinetic_energy": "Se 93%"}, {"frequency_cm-1": 175, "symmetry": "B2u (∥ b)", "relative_intensity": 0, "raman_active": false, "kinetic_energy": "Se 97%"}, {"frequency_cm-1": 176, "symmetry": "B1g", "relative_intensity": null, "raman_active": true, "kinetic_energy": "Se 68%, Cu 32%", "motion": "stretches Cu–Se"}, {"frequency_cm-1": 178, "symmetry": "B3u (∥ a)", "relative_intensity": 2, "raman_active": false, "kinetic_energy": "Se 68%, Cu 31%", "motion": "stretches Cu–Se"}, {"frequency_cm-1": 185, "symmetry": "Ag", "relative_intensity": null, "raman_active": true, "kinetic_energy": "Se 65%, Cu 35%", "motion": "stretches Cu–Se"}, {"frequency_cm-1": 198, "symmetry": "B1u (∥ c)", "relative_intensity": 0, "raman_active": false, "kinetic_energy": "Se 52%, Zr 26%, Cu 21%", "motion": "stretches Cu–Se"}, {"frequency_cm-1": 198, "symmetry": "B3g", "relative_intensity": null, "raman_active": true, "kinetic_energy": "Se 83%, Cu 17%"}, {"frequency_cm-1": 199, "symmetry": "Ag", "relative_intensity": null, "raman_active": true, "kinetic_energy": "Se 85%, Cu 15%", "motion": "stretches Cu–Se"}, {"frequency_cm-1": 214, "symmetry": "B2u (∥ b)", "relative_intensity": 0, "raman_active": false, "kinetic_energy": "Zr 59%, Se 29%"}, {"frequency_cm-1": 214, "symmetry": "B3g", "relative_intensity": null, "raman_active": true, "kinetic_energy": "Se 76%, Cu 24%", "motion": "stretches Cu–Se"}, {"frequency_cm-1": 226, "symmetry": "B1u (∥ c)", "relative_intensity": 1, "raman_active": false, "kinetic_energy": "Se 43%, Zr 41%, Cu 16%"}, {"frequency_cm-1": 233, "symmetry": "B2u (∥ b)", "relative_intensity": 10, "raman_active": false, "kinetic_energy": "Zr 50%, Se 38%"}]}, "structure": {"cell": {"a": 3.902, "b": 15.871, "c": 10.21}, "sites": [["Cs", "4c", 0, 0.2556, 0.25], ["Cu", "4c", 0, 0.534, 0.25], ["Zr", "4a", 0, 0, 0], ["Se", "4c", 0, 0.9418, 0.25], ["Se", "8f", 0, 0.3854, 0.5511]], "relaxed_in": "r²SCAN+rVV10", "starting_structure": "a measured one from the Crystallography Open Database"}, "ground_state": {"method": "r²SCAN+rVV10", "program": "dft", "energy_above_hull_meV_per_atom": 0, "magnetic_order": "none"}, "notes_on_the_results": {"notes": ["The Born charges, as means over directions and each element's atoms, are 1.48 for Cs, −0.03 for Cu, 6.18 for Zr and −2.54 for Se. A line's dipole needn't follow from the mean Born charges, since their principal values run from 1.08 to 2.19 for Cs, from −0.41 to 0.18 for Cu, from 1.96 to 8.29 for Zr and from −5.27 to −0.97 for Se."]}, "run_times": {"this_property": ["r²SCAN+rVV10 finite-difference Γ-point phonons with their ground state, 2 runs (12 atoms): 2.6 min (120 k-points) and 8.8 min (450 k-points) on 16 vCPUs (Intel Xeon).", "r²SCAN DFPT permittivity and Born charges with their ground state (12 atoms, 120 k-points, 640-point k-mesh for the density and further k-points of its own for the field's response): 76 s on 16 vCPUs (Intel Xeon).", "Together these used 3.4 vCPU-hours."]}}